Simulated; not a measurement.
{"formula": "GeSe2", "space_group": "Fdd2", "property": "second-order optical susceptibility", "method": {"name": "r²SCAN perturbation theory to third order, for the electrons at low frequency with the ions held, on the structure from r²SCAN+rVV10", "program": "The DFT code, with our own scripts for the figures over directions", "known_error": "In our tests on 17 crystals with gaps over 1.5 eV in r²SCAN, a main entry was typically 15% from the one measured with infrared light and at worst 3 times it, in NaNO₂, and small entries were far rougher."}, "notes": ["The response has local fields but no excitons, and keeps r²SCAN's own gap, which is about 1.9 eV on its k-mesh, though a mesh can miss the band edges.", "d is half of χ⁽²⁾, in Voigt's notation with x, y and z along a, b and c. Symmetry, and Kleinman's at low frequency, gives the entries that aren't listed, and all change sign in the inverted crystal.", "A powder's d is Kurtz and Perry's root mean square over orientations, which ignores phase matching. The largest d is a size, without its sign.", "The remaining notes are on the crystal's structure and ground state.", "The gap in r²SCAN+rVV10 is typically 20 to 30% too narrow, by our tests."], "caution": "The crystal's structure or ground state is in some doubt; see the notes after the results.", "structure": {"cell": {"a": 12.382, "b": 23.671, "c": 7.163}, "sites": [["Ge", "8a", 0, 0, 0], ["Ge", "16b", 0.1235, 0.1383, -0.0163], ["Se", "16b", 0.0484, 0.0746, 0.2051], ["Se", "16b", 0.0579, 0.1288, 0.6748], ["Se", "16b", 0.0866, 0.2306, 0.0891]], "relaxed_in": "r²SCAN+rVV10", "starting_structure": "a calculated one from the Materials Project"}, "values": {"powder_d_pm_per_V": 29.5, "largest_d_with_pump_and_harmonic_polarised_alike_pm_per_V": 52.4, "light_polarised_for_that_d": "at θ = 52° from z and φ = 0° from x", "d_pm_per_V": {"d31": -42.9, "d32": 15.6, "d33": -13.5}, "refractive_indices_for_light_polarised": {"along a": 2.524, "along b": 2.539, "along c": 2.346}, "miller_ratio_pm_per_V": 0.221}, "measured": ["Measured on GeSe2 (phase not stated): refractive index 2.65 (at 589 nm, least principal value).", "Measured on GeSe2 (phase not stated): refractive index 2.83 (at 589 nm, middle principal value).", "Measured on GeSe2 (phase not stated): refractive index 3.32 (at 589 nm, greatest principal value)."], "ground_state": {"method": "r²SCAN+rVV10", "program": "dft", "energy_above_hull_meV_per_atom": 11, "magnetic_order": "none"}, "notes_on_the_results": {"notes": ["Miller's ratio is the powder's d over the cube of the mean linear susceptibility. The run bounds its own numerical error at 0.01 pm/V in an entry of d.", "The remaining notes are on the crystal's structure and ground state.", "The crystal lies 11 meV per atom above another structure of this formula, one from the Materials Project in space group I-42d."]}, "run_times": {"this_property": ["r²SCAN DFPT Raman tensors and χ⁽²⁾ with their ground state (18 atoms, 21 k-points, 81-point k-mesh for the density and further k-points of its own for the field's response): 9.7 min on 16 vCPUs (AMD EPYC)."]}}